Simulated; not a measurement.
{"formula": "RhSnRuO6", "space_group": "P4_2nm", "property": "relaxed structure and formation energy", "method": {"name": "r²SCAN", "program": "dft", "known_error": "On oxides and halides in our tests, it missed measured formation enthalpies by 0.07 eV per atom and volumes by 1% on average. Its competing phases and elements may have used any of our builds. Put on one zero, their energies agreed within 0.13 meV per atom in nine of ten, but about one magnetic run in fifty ended in another state."}, "notes": ["A learned potential took the relaxation's first steps, and DFT finished it. No distortion of lower symmetry was looked for, except any that an order of spins or orbitals brings, so the crystal may be unstable against one.", "The values with spin–orbit coupling rest on a further run, with no atom moved and the spins started along c. All the others leave it out.", "The hull is built from a list of measured and predicted phases of these elements, in the same method. Most of those were relaxed by a learned potential and then loosely by DFT, which in a few left the potential's cell as it was.", "In our tests the cohesive energies of 22 transition metals missed by 0.4 eV per atom on average, and a compound carries its elements' errors in proportion.", "A label such as O1 counts that element's sites, in the structure's order.", "Our list of phases has no other structure of this formula, so none was compared.", "Without a U, r²SCAN can turn an insulating oxide or halide with moments into a metal.", "The magnetic orders were compared without spin–orbit coupling, which is strong on Ru, and can change which is lowest.", "r²SCAN can give a metal moments that are too large, or that the real one lacks, and can choose the wrong order."], "caution": "Some of these results are doubtful; see the notes after them.", "structure": {"cell": {"a": 4.584, "c": 9.454}, "sites": [["Rh", "2a", 0, 0, 0], ["Sn", "2a", 0, 0, 0.3317], ["Ru", "2a", 0, 0, 0.6638], ["O", "4c", 0.1858, 0.1858, 0.8308], ["O", "4c", 0.1954, 0.1954, 0.5028], ["O", "4c", 0.1999, 0.1999, 0.1625]], "relaxed_in": "r²SCAN", "before_relaxation": {"source": "a calculated one from the Alexandria database", "space_group": "P4_2nm", "cell": {"a": 4.642, "c": 9.587}, "sites": [["Rh", "2a", 0, 0, 0], ["Sn", "2a", 0, 0, 0.3317], ["Ru", "2a", 0, 0, 0.663], ["O", "4c", 0.1849, 0.1849, 0.83], ["O", "4c", 0.1941, 0.1941, 0.5036], ["O", "4c", 0.2009, 0.2009, 0.1619]]}}, "values": {"formation_energy_eV_per_atom": -1.287, "energy_above_hull_meV_per_atom": 73, "cohesive_energy_eV_per_atom": 4.85, "band_gap_eV": 0.0, "states_at_fermi_level_per_eV_per_atom": 0.25, "unenhanced_sommerfeld_coefficient_mJ_per_K2_per_mol_of_atoms": 0.59, "density_g_per_cm3": 7.0, "volume_Å3_per_atom": 11.03, "magnetic_order": "ferrimagnetic", "kind_of_order_is_decided_in_this_method": true, "net_moment_μB_per_formula_unit": 1.05, "formation_energy_with_spin_orbit_eV_per_atom": -1.287, "band_gap_with_spin_orbit_eV": 0.0, "states_at_fermi_level_with_spin_orbit_per_eV_per_atom": 0.25, "dimensions_of_bonding": 3, "is_polar": true, "nearest_neighbours_Å": {"Ru–O": 1.95, "Rh–O": 1.97, "Sn–O": 2.04}, "neighbours": {"Rh": "6 O (2 at 1.97, 2 at 2.00 and 2 at 2.01 Å) [RhO₆ octahedron, angles 74 to 103°]", "Sn": "6 O (2 at 2.04, 2 at 2.05 and 2 at 2.06 Å) [SnO₆ octahedron, angles 76 to 103°]", "Ru": "6 O (2 at 1.95, 2 at 1.98 and 2 at 1.99 Å) [RuO₆ octahedron, angles 75 to 103°]", "O1": "1 Ru at 1.99 Å, 1 Rh at 2.00 Å and 1 Sn at 2.04 Å", "O2": "1 Rh at 1.97 Å, 1 Ru at 1.98 Å and 1 Sn at 2.05 Å", "O3": "1 Ru at 1.95 Å, 1 Rh at 2.01 Å and 1 Sn at 2.06 Å"}, "shortest_distances_of_other_pairs_Å": {"Rh–Sn": 3.14, "Sn–Ru": 3.14, "Rh–Ru": 3.18}, "lowest_mixture_of_other_formulas": [{"formula": "RhRuO4", "space_group": "Cmmm", "share_of_atoms": 0.667, "formation_energy_eV_per_atom": -1.105, "structure_is_from": "OQMD"}, {"formula": "SnO2", "space_group": "P4_2/mnm", "share_of_atoms": 0.333, "formation_energy_eV_per_atom": -1.869, "structure_is_from": "the Materials Project"}], "energy_above_that_mixture_meV_per_atom": 73}, "notes_on_the_results": {"notes": ["The states at the Fermi level are averaged over about 0.1 eV. Its bands overlap so little that this average may be what gives it most of them, so they and the Sommerfeld coefficient are only rough.", "Through its 6 O, Rh shares edges with 1 Sn and 1 Ru, and corners with 4 Sn and 4 Ru. Through its 6 O, Sn shares edges with 1 Rh and 1 Ru, and corners with 4 Rh and 4 Ru. Through its 6 O, Ru shares edges with 1 Rh and 1 Sn, and corners with 4 Rh and 4 Sn.", "The formation energy is relative to fcc Rh, grey Sn, hcp Ru and O₂ molecules.", "It has no gap, as the valence and conduction bands overlap, by at least 0.08 eV.", "With spin–orbit coupling it has no gap, as the valence and conduction bands, of both spins together, overlap by at least 0.07 eV. Without it there is none, as they overlap by at least 0.08 eV. The two overlaps come from different k-points, so a change in them needn't all be the coupling's."]}, "run_times": {"relaxation_and_ground_state": ["The learned potential PET-MAD, first guess at the structure, which DFT may not use (18 atoms): 16 s on 4 vCPUs (AMD EPYC).", "r²SCAN single point, 8 runs (18 atoms): from 15 s (100 k-points, light settings) to 52 s (100 k-points, spin-polarised, light settings) on 4 vCPUs (AMD EPYC), summing to 4.2 min.", "r²SCAN single point, 16 runs (spin-polarised): from 10 s (36 atoms, 75 k-points, light settings) to 2.5 min (72 atoms, 128 k-points) on 16 vCPUs (AMD EPYC), summing to 10 min.", "r²SCAN relaxation, 6 runs (spin-polarised): from 23 s (18 atoms, 192 k-points, 5 steps) to 2.3 min (36 atoms, 112 k-points, 6 steps) on 16 vCPUs (AMD EPYC), summing to 6.6 min.", "r²SCAN single point with band energies, 4 runs (18 atoms, 512 k-points, spin-polarised): from 28 s (bands at 14 k-points) to 81 s (bands at 367 k-points) on 16 vCPUs (AMD EPYC), summing to 3.0 min.", "r²SCAN single point with density of states (18 atoms, 147 k-points, 1,176-point k-mesh for the density of states, spin-polarised): 20 s on 16 vCPUs (AMD EPYC).", "r²SCAN+SOC single point with density of states (18 atoms, 147 k-points, 1,176-point k-mesh for the density of states): 72 s on 16 vCPUs (AMD EPYC).", "r²SCAN+SOC single point with band energies (18 atoms, 147 k-points, bands at 20 k-points): 27 s on 16 vCPUs (AMD EPYC).", "Together these used 6.1 vCPU-hours."]}}